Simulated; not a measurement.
{"material": "Ga0.75Sc0.25N with Y on 16.7% of the cation sites, stress-free", "wanted": "its permittivity, stiffness and piezoelectric constants", "series": ["Wurtzites with 8 Y on cation sites, in a cell of 48 formula units, stress-free: the host changes", "Ga0.75Sc0.25N with 8 X on cation sites, in a cell of 48 formula units, stress-free: the element X changes", "Ga0.75Sc0.25N with n Y on cation sites, in a cell of 48 formula units, stress-free: the number n changes"], "method": "Plane-wave PAW DFT in our DFT code, at 0 K, in a neutral periodic cell of 48 formula units, Ga28Sc12Y8N48, with a smooth cutoff centred at 570 eV (510 in HSE06). Structures were searched with the learned potential PET-MAD, and relaxed on the forces of r²SCAN+rVV10. The cations are in one fixed quasi-random arrangement. The cell's a and c are relaxed, and it keeps its hexagonal shape. Values in r²SCAN, PBEsol, LDA and HSE06 are each relaxed again in that functional, on its own lattice. Gaps are between the last filled and the first empty level on four k-points that include Γ, after a search for lower electronic states. Optical permittivities and Born charges are by perturbation theory, on k-points that our DFT code refines. The ions' harmonic response, the stiffness and the Berry phases are by finite differences on a shifted 2×2×2 k-mesh, and in HSE06 on those four points.", "definitions": "Permittivities are relative and at fixed strain, stiffnesses are at fixed field, and piezoelectric constants are the proper ones. All are those of one domain, with no part from moving walls, hopping defects or a change of phase. Axis 3 is c, from a cation to the anion that it bonds along c, and the tensors are averaged about it. d33f = e33/C33 and e31f = e31 − e33·C13/C33 are a clamped film's, kt² = e33²/(e33² + ε₀·ε33·C33), and the sound speed is the longitudinal one at open circuit. The effective polar frequency is that at which one vibration with all the Born charges' strength would give the ions' part of the permittivity. The shifts are means along axis 3, for a field or a strain along it, and linearity is tested only there. Coordinations are Hoppe's effective ones.", "known_errors": ["Mean errors of r²SCAN+rVV10 against measurements at room temperature, with marks that were set beforehand: undoped wurtzites' stiffness, 5% on 15 values (mark 10%); undoped wurtzites' piezoelectric constants, 17% on 6 values (mark 20%); undoped wurtzites' static permittivity, 8% on 5 values (mark 15%); d33 in wurtzite alloys other than AlScN, 57% on 4 values (mark 30%), which misses; their gain in d33, 37% on 6 changes with doping (mark 50%); wurtzites' optical permittivity, 12% on 11 values (mark 10%) and 37% on 5 changes with doping (mark 50%), which misses.", "For GaN alone, the sizes were off by these amounts: static permittivity +0 to +1% (2 values); stiffness −2 to +5% (5 values); optical permittivity +1% (1 value).", "Most alloys' measured values are films' or resonators', and laboratories differ by up to about half, so that error may not all be the method's. Strained films, GaN's piezoelectric constants and hosts other than AlN, GaN and ZnO weren't checked against measurements.", "Against denser k-meshes, in three alloys, the semilocal permittivities, stiffnesses and e33 moved by 0.2% at most, and the shears' e by under 2%.", "In 8 polar cells VASP, along our DFT code's patterns of shifts, differed on average by 12.6% in the ions' part of ε33, 1.2% in e33 and 0.3% in C33.", "In 12 nitride alloys, the standard deviation between two or three quasi-random arrangements was 0 to 8% in e33, 1 to 12% in d33f and 0 to 5% in ε33."], "phases": {"wurtzite": {"static_permittivity_33": {"r²SCAN+rVV10": 15.5, "r²SCAN": 15.51, "PBEsol": 16.47, "LDA": 16.11, "HSE06": 14.97}, "static_permittivity_11": {"r²SCAN+rVV10": 11.47, "r²SCAN": 11.53, "PBEsol": 12.09, "LDA": 11.81, "HSE06": 11.01}, "optical_permittivity_33": {"r²SCAN+rVV10": 6.08, "r²SCAN": 6.05, "PBEsol": 6.66, "LDA": 6.57, "HSE06": 5.63}, "optical_permittivity_11": {"r²SCAN+rVV10": 5.96, "r²SCAN": 5.93, "PBEsol": 6.48, "LDA": 6.42, "HSE06": 5.51}, "e33_C_per_m2": {"r²SCAN+rVV10": 2.3, "r²SCAN": 2.19, "PBEsol": 2.34, "LDA": 2.46, "HSE06": 2.23}, "e31_C_per_m2": {"r²SCAN+rVV10": -0.62, "r²SCAN": -0.58, "PBEsol": -0.6, "LDA": -0.65, "HSE06": -0.58}, "e15_C_per_m2": {"r²SCAN+rVV10": -0.29, "r²SCAN": -0.26, "PBEsol": -0.28, "LDA": -0.3, "HSE06": -0.26}, "d33_pm_per_V": {"r²SCAN+rVV10": 24.3, "r²SCAN": 22.5, "PBEsol": 27.3, "LDA": 28.2, "HSE06": 22.7}, "d31_pm_per_V": {"r²SCAN+rVV10": -9.3, "r²SCAN": -8.6, "PBEsol": -10.4, "LDA": -10.8, "HSE06": -8.6}, "d15_pm_per_V": {"r²SCAN+rVV10": -4.0, "r²SCAN": -3.7, "PBEsol": -4.1, "LDA": -4.3, "HSE06": -3.4}, "d33f_pm_per_V": {"r²SCAN+rVV10": 12.22, "r²SCAN": 11.65, "PBEsol": 13.39, "LDA": 13.39, "HSE06": 11.84}, "e31f_C_per_m2": {"r²SCAN+rVV10": -2.1, "r²SCAN": -1.96, "PBEsol": -2.18, "LDA": -2.34, "HSE06": -2.0}, "thickness_coupling_kt2_percent": {"r²SCAN+rVV10": 17.0, "r²SCAN": 15.7, "PBEsol": 17.7, "LDA": 18.8, "HSE06": 16.6}, "C33_GPa": {"r²SCAN+rVV10": 188, "r²SCAN": 188, "PBEsol": 175, "LDA": 184, "HSE06": 188}, "C11_GPa": {"r²SCAN+rVV10": 245, "r²SCAN": 243, "PBEsol": 235, "LDA": 248, "HSE06": 252}, "C12_GPa": {"r²SCAN+rVV10": 139, "r²SCAN": 134, "PBEsol": 133, "LDA": 144, "HSE06": 135}, "C13_GPa": {"r²SCAN+rVV10": 122, "r²SCAN": 118, "PBEsol": 118, "LDA": 126, "HSE06": 120}, "C44_GPa": {"r²SCAN+rVV10": 72, "r²SCAN": 72, "PBEsol": 68, "LDA": 71, "HSE06": 76}, "sound_speed_along_c_km_per_s": {"r²SCAN+rVV10": 6.61, "r²SCAN": 6.58, "PBEsol": 6.4, "LDA": 6.51, "HSE06": 6.62}, "gap_eV": {"r²SCAN+rVV10": 2.58, "r²SCAN": 2.6, "PBEsol": 2.16, "LDA": 2.3, "HSE06": 3.37}, "lattice_constants_A": {"r²SCAN+rVV10": [3.392, 5.195], "r²SCAN": [3.397, 5.22], "PBEsol": [3.391, 5.188], "LDA": [3.363, 5.132], "HSE06": [3.395, 5.213]}, "what_explains_them_in_r²SCAN+rVV10": {"c_over_a": 1.531, "mean_u": 0.3953, "least_and_most_buckling_of_a_column_A": [0.36, 0.67], "volume_per_cation_site_A3": 25.88, "density_g_per_cm3": 5.18, "by_element": {"Ga": {"coordination": 3.9, "bond_A": 1.969, "bader_charge_e": 1.62, "born_charge_11_33_e": [2.74, 2.79], "shift_against_N_pm_per_MV_per_cm": 0.33, "shift_against_N_pm_per_percent_of_strain": 0.93}, "Y": {"coordination": 4.1, "bond_A": 2.225, "bader_charge_e": 1.99, "born_charge_11_33_e": [3.23, 3.48], "shift_against_N_pm_per_MV_per_cm": 0.56, "shift_against_N_pm_per_percent_of_strain": 2.6}, "Sc": {"coordination": 4.0, "bond_A": 2.096, "bader_charge_e": 1.89, "born_charge_11_33_e": [3.04, 3.37], "shift_against_N_pm_per_MV_per_cm": 0.55, "shift_against_N_pm_per_percent_of_strain": 2.37}, "N": {"coordination": 3.7, "bond_A": 2.019, "bader_charge_e": -1.75, "born_charge_11_33_e": [-2.89, -3.05]}}, "largest_shear_stress_that_the_held_shape_leaves_GPa": 0.4, "effective_polar_frequency_11_33_per_cm": [503, 407], "ions'_part_of_the_permittivity_33": {"linear": 9.42, "between fields of ±1 MV/cm": 9.42}, "with_the_ions_clamped": {"e33_C_per_m2": -0.79, "C33_GPa": 325}, "ions'_part_of_e33_C_per_m2": {"linear": 3.08, "between strains of ±0.5%": 3.08}}}}, "changes": {"from": "GaN with Sc on 25% of the cation sites, stress-free", "the wurtzite phase's static permittivity along c": {"r²SCAN+rVV10": 3.0, "r²SCAN": 2.94, "PBEsol": 3.26, "LDA": 3.29, "HSE06": 2.84, "methods_agree_on_the_sign": "yes"}, "the wurtzite phase's e33, in C/m²": {"r²SCAN+rVV10": 0.78, "r²SCAN": 0.76, "PBEsol": 0.86, "LDA": 0.88, "HSE06": 0.78, "methods_agree_on_the_sign": "yes"}, "the wurtzite phase's d33 with its plane clamped, in pm/V": {"r²SCAN+rVV10": 6.58, "r²SCAN": 6.35, "PBEsol": 7.61, "LDA": 7.52, "HSE06": 6.51, "methods_agree_on_the_sign": "yes"}, "the wurtzite phase's thickness coupling kt², in %": {"r²SCAN+rVV10": 9.8, "r²SCAN": 9.3, "PBEsol": 10.9, "LDA": 11.3, "HSE06": 9.9, "methods_agree_on_the_sign": "yes"}, "the wurtzite phase's C33, in GPa": {"r²SCAN+rVV10": -81, "r²SCAN": -82, "PBEsol": -81, "LDA": -85, "HSE06": -85, "methods_agree_on_the_sign": "yes"}}, "r²SCAN+rVV10_structure_of_the_wurtzite_phase": {"cell_A": [[10.176, 0.0, 0.0], [0.0, 11.75, 0.0], [0.0, 0.0, 10.389]], "fractional_positions": {"Ga": "0.0028 0.0023 0.0039; 0.1646 0.2467 0.0130; 0.9938 0.1584 0.2491; 0.1675 0.4116 0.2500; 0.9952 0.0013 0.5025; 0.9993 0.1559 0.7550; 0.0016 0.4867 0.0088; 0.1603 0.9218 0.2558; 0.0082 0.5113 0.5031; 0.1629 0.7550 0.5099; 0.9976 0.6760 0.7607; 0.1613 0.9214 0.7495; 0.3434 0.1658 0.2574; 0.5026 0.4079 0.2614; 0.5118 0.2502 0.5018; 0.3337 0.4963 0.0154; 0.4959 0.7541 0.0072; 0.5034 0.9219 0.2514; 0.4934 0.7522 0.4993; 0.4898 0.9181 0.7585; 0.8435 0.2439 0.0033; 0.6666 0.1678 0.2457; 0.8333 0.2414 0.4995; 0.6723 0.1613 0.7608; 0.8318 0.7585 0.0138; 0.8311 0.9309 0.2493; 0.6636 0.4973 0.5050; 0.8453 0.9192 0.7630", "Y": "0.1643 0.2454 0.4794; 0.1698 0.4186 0.7563; 0.0069 0.6660 0.2282; 0.6652 0.0131 0.5127; 0.8428 0.4046 0.7252; 0.6689 0.4927 0.9939; 0.8374 0.7536 0.4871; 0.6668 0.6815 0.7520", "Sc": "0.1665 0.7553 0.9811; 0.3234 0.9997 0.0097; 0.4942 0.2493 0.9972; 0.3336 0.9889 0.4864; 0.3288 0.1590 0.7441; 0.4955 0.4105 0.7343; 0.3320 0.6785 0.2428; 0.3351 0.5093 0.4802; 0.3345 0.6705 0.7439; 0.6682 0.9982 0.9840; 0.8332 0.4025 0.2636; 0.6562 0.6674 0.2436", "N": "0.0015 0.0011 0.1912; 0.1688 0.2426 0.2100; 0.9807 0.1561 0.4343; 0.1590 0.4286 0.4407; 0.0001 0.9991 0.6928; 0.1528 0.2379 0.6936; 0.0035 0.1637 0.9470; 0.1705 0.4135 0.9720; 0.0029 0.4785 0.1955; 0.1774 0.7733 0.1775; 0.0209 0.6648 0.4411; 0.1491 0.9140 0.4445; 0.0060 0.5259 0.6904; 0.1585 0.7587 0.7079; 0.9878 0.6585 0.9621; 0.1559 0.9263 0.9363; 0.3314 0.0033 0.2151; 0.4999 0.2494 0.1983; 0.3603 0.1621 0.4473; 0.5082 0.4104 0.4528; 0.3290 0.9901 0.6918; 0.5128 0.2340 0.6928; 0.3209 0.1673 0.9471; 0.4781 0.4147 0.9359; 0.3372 0.4927 0.2107; 0.4968 0.7655 0.1929; 0.3263 0.6858 0.4472; 0.5048 0.9056 0.4369; 0.3395 0.5070 0.6770; 0.4893 0.7683 0.6860; 0.3419 0.6583 0.9531; 0.4879 0.9102 0.9459; 0.6628 0.0061 0.1941; 0.8351 0.2356 0.1900; 0.6707 0.1888 0.4306; 0.8393 0.4170 0.4713; 0.6666 0.9932 0.7342; 0.8339 0.2152 0.6844; 0.6769 0.1753 0.9462; 0.8552 0.4009 0.9437; 0.6622 0.4889 0.2078; 0.8229 0.7673 0.2075; 0.6467 0.6563 0.4509; 0.8400 0.9329 0.4348; 0.6615 0.4995 0.7007; 0.8520 0.7659 0.7014; 0.6670 0.6825 0.9709; 0.8485 0.9149 0.9515"}}, "run_times": ["one phase's search with PET-MAD, and its r²SCAN+rVV10 relaxations in our DFT code, 2 runs (96 atoms): 190 to 201 s each on 8 vCPUs (AMD EPYC).", "r²SCAN+rVV10 relaxations and responses to fields and strains, for 1 phase, in our DFT code (96 atoms): 151 s on one H200.", "the phases relaxed again in r²SCAN, in our DFT code, with steps from PET-MAD (96 atoms): 66 s on 8 vCPUs (AMD EPYC).", "r²SCAN relaxations and responses to fields and strains, for 1 phase, in our DFT code (96 atoms): 91 s on one H200.", "the phases relaxed again in PBEsol, in our DFT code, with steps from PET-MAD (96 atoms): 57 s on 8 vCPUs (AMD EPYC).", "PBEsol relaxations and responses to fields and strains, for 1 phase, in our DFT code (96 atoms): 73 s on one H200.", "the phases relaxed again in LDA, in our DFT code, with steps from PET-MAD (96 atoms): 65 s on 8 vCPUs (AMD EPYC).", "LDA relaxations and responses to fields and strains, for 1 phase, in our DFT code (96 atoms): 67 s on one H200.", "HSE06 relaxations and responses to fields and strains, for 1 phase, in our DFT code (96 atoms): 227 s on one H200."]}